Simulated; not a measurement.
{"formula": "Rh5SnB2", "space_group": "Immm", "property": "electric field gradients and quadrupole couplings", "method": {"name": "r²SCAN", "program": "dft", "known_error": "In our tests on 74 crystals, 83 quadrupole couplings of various elements lay typically 10% from the measured ones, and within 25% four times in five, though small ones can be far off."}, "notes": ["The gradients are for atoms at rest. Vzz is the tensor's principal value of largest size. A coupling is the size of eQVzz/h, for the isotope's tabulated quadrupole moment Q (Stone, IAEA, INDC(NDS)-0833, 2021). A site's number counts its element's sites in the structure's order.", "Spin–orbit coupling is left out, which can move the gradients at and beside Sn. In our tests it moved some heavy elements' by next to nothing, and Bi's in Bi₂Se₃ by over half."], "caution": "Some of these results are doubtful; see the notes after them.", "structure": {"cell": {"a": 3.205, "b": 5.527, "c": 11.726}, "sites": [["Rh", "2a", 0, 0, 0], ["Rh", "8l", 0, 0.2582, 0.3434], ["Sn", "2d", 0.5, 0, 0.5], ["B", "4i", 0, 0, 0.1992]], "relaxed_in": "r²SCAN", "starting_structure": "a calculated one from the Alexandria database"}, "values": {"sites": {"Rh1": {"Vzz_1e21_V_per_m2": 8.43, "asymmetry": 0.79}, "Rh2": {"Vzz_1e21_V_per_m2": -7.37, "asymmetry": 0.8}, "Sn": {"Vzz_1e21_V_per_m2": 12.4, "asymmetry": 0.1}, "B": {"Vzz_1e21_V_per_m2": 0.24, "asymmetry": 0.58, "Vzz_axis": "along c (towards a neighbouring Rh)", "isotope": "11B", "quadrupole_coupling_size_MHz": 0.232, "highest_NQR_line_MHz": 0.123}}}, "ground_state": {"method": "r²SCAN", "program": "dft", "energy_above_hull_meV_per_atom": 53, "magnetic_order": "none"}, "notes_on_the_results": {"notes": ["By Löwdin's projections, B's p orbital along the axis of Vzz holds 0.83 electrons, and the two across it 0.82 each on average. These counts move charge from anions to cations, so they compare only between sites with like neighbours, and to about 0.03 electron. In our tests an imbalance of under 0.2 electron followed the gradient poorly.", "At Rh1, Rh2 and Sn, a coarser mesh of k-points may change the gradient by up to a quarter, or by 0.04 × 10²¹ V/m² where it is small."]}, "run_times": {"this_property": ["r²SCAN single point with electric field gradients, 2 runs (8 atoms): 13 s (2,000 k-points) and 17 s (4,096 k-points) on 16 vCPUs (AMD EPYC).", "r²SCAN single point (8 atoms, 1,024 k-points): 27 s on 4 vCPUs (AMD EPYC).", "Together these used 9.8 vCPU-minutes."]}}